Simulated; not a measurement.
{"formula": "TlZnPO4", "space_group": "P2_1", "property": "refractive index and optical absorption", "method": {"name": "r²SCAN by independent particles, moved to HSE06's gap, without excitons, local fields, phonons or spin–orbit coupling", "program": "dft", "known_error": "In our tests on 54 crystals with direct gaps over 1.2 eV, it missed the refractive index measured below the gap by 3% on average, while Abbe numbers were about a quarter too high, and absorption near the edge was often only half the measured."}, "notes": ["If p, d or f levels of Tl form a band edge, spin–orbit coupling mixes them, which can brighten a weak or forbidden transition, though not one that parity forbids, and can shrink the spread between polarisations.", "The onsets share the error of HSE06's gap. In our tests on 56 compounds of Tl, Pb or Bi, HSE06 without spin–orbit coupling missed the measured gap by 0.5 eV on average, and was usually too wide.", "Coordinates of k are in the reciprocal axes of the conventional cell.", "The remaining notes are on the crystal's structure and ground state.", "The gap in r²SCAN is typically 20 to 30% too narrow, by our tests.", "With spin–orbit coupling a gap in r²SCAN is usually too narrow, so it needn't be nearer the real one than the gap without."], "caution": "Some of these results are doubtful; see the notes after them.", "values": {"refractive_index_at_long_wavelengths": 1.81, "electronic_permittivity": 3.26, "refractive_index_at_589_nm": 1.84, "refractive_index_at_589_nm_by_polarisation": {"along b": 1.83, "nearly perpendicular to the bc plane": 1.84, "at 3° from c": 1.84}, "birefringence_at_long_wavelengths": 0.008, "birefringence_at_589_nm": 0.01, "abbe_number": 36, "onset_of_direct_absorption_at_1_per_μm_eV": 5.25, "onset_above_band_gap_eV": 0.17, "onset_of_direct_absorption_at_10_per_μm_eV": 5.54, "direct_absorption_at_589_nm_per_μm": 0, "efficiency_of_an_ideal_solar_cell_0.5_μm_thick_by_direct_absorption_percent": 0.0}, "structure": {"cell": {"a": 8.756, "b": 5.48, "c": 8.774, "beta": 90.91}, "sites": [["Tl", "2a", 0.0022, 0, 0.1888], ["Tl", "2a", 0.4953, 0.5201, 0.6809], ["Zn", "2a", 0.1731, 0.0118, 0.5975], ["Zn", "2a", 0.3286, 0.4863, 0.0742], ["P", "2a", 0.1912, 0.5118, 0.4005], ["P", "2a", 0.3072, 0.9891, 0.9316], ["O", "2a", 0.0321, 0.492, 0.3234], ["O", "2a", 0.2012, 0.3554, 0.5464], ["O", "2a", 0.2191, 0.7803, 0.0105], ["O", "2a", 0.2199, 0.23, 0.9583], ["O", "2a", 0.2264, 0.7809, 0.44], ["O", "2a", 0.3128, 0.4193, 0.2887], ["O", "2a", 0.3206, 0.9357, 0.7601], ["O", "2a", 0.467, 0.0111, 0.0063]], "relaxed_in": "r²SCAN", "starting_structure": "a calculated one from the Materials Project"}, "ground_state": {"method": "r²SCAN", "program": "dft", "energy_above_hull_meV_per_atom": 0, "magnetic_order": "none"}, "notes_on_the_results": {"notes": ["Every transition is moved up by 0.92 eV, which makes the least direct gap 5.21 eV, as in HSE06. The band gap in HSE06 is 5.09 eV, and without phonons nothing is absorbed between the two.", "The transition across r²SCAN's least direct gap, at a point near k = (0.23, 0, 0.01), is weak: its Kane energy 2|p|²/m is 0.63 eV, as a mean over polarisations. The first transition at that point whose mean Kane energy is 1 eV or more lies 1.68 eV higher.", "Some polarisation reaches 1 per μm at 5.21 eV, and at 5.36 eV all of them do, a spread of 0.15 eV. The first polarisation lies at 14° from a and the last at 25° from c, 80° apart.", "Up to 12 eV, the mean ε₂, smoothed, has peaks of 3.0 at 6.6 eV and 3.3 at 8.2 eV.", "Spin–orbit coupling, which is left out, narrows the least direct gap by 0.21 eV, and may move the onsets by as much."]}, "run_times": {"this_property": ["HSE06 single point with band energies (28 atoms, 18 k-points, bands at 9 k-points): 1.7 min on 16 vCPUs (AMD EPYC).", "r²SCAN single point with independent-particle optics, 2 runs (28 atoms, 48 k-points): 25 s (1 k-point for the optics, 50 empty bands) and 4.9 min (88 empty bands) on 16 vCPUs (AMD EPYC).", "Together these used 1.9 vCPU-hours."]}}